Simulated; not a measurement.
{"formula": "Sr2Zr3O8", "space_group": "C2/m", "property": "point defect", "of": {"defect": "O vacancy", "site": ["O", "4i", 0.3972, 0, 0.5465]}, "method": {"name": "r²SCAN supercell at one k-point, searched from several starting structures in PBEsol, corrected for its size, and set against HSE06's band edges", "program": "VASP 6.6.1, with our DFT code for the band edges and the permittivity, and pydefect 0.10.1 for the correction", "known_error": "Seven anion vacancies' levels were 0.6 eV from measured ones on average; formation energies were 0.5 eV off for Schottky and Frenkel pairs, nearly all in halides, and a like calculation of neutral oxygen vacancies was 0.8 eV off."}, "notes": ["The remaining notes are on the crystal's structure and ground state.", "The gap in r²SCAN is typically 20 to 30% too narrow, by our tests."], "caution": "Some of these results are doubtful; see the notes after them.", "structure": {"cell": {"a": 11.857, "b": 6.581, "c": 5.492, "beta": 110.93}, "sites": [["Sr", "4i", 0.2801, 0, 0.842], ["Zr", "2a", 0, 0, 0], ["Zr", "4h", 0, 0.2631, 0.5], ["O", "4i", 0.0966, 0, 0.4079], ["O", "4i", 0.3972, 0, 0.5465], ["O", "8j", 0.1037, 0.2163, 0.8916]], "relaxed_in": "r²SCAN", "starting_structure": "a guess, made by putting other elements into a structure that a learned potential had relaxed, and scaling its cell"}, "values": {"host_band_gap_eV": 5.5, "stable_charges": [2, 1, 0], "further_charges_may_be_stable": true, "transition_levels": [{"charges": "+2/+1", "above_valence_band_eV": 3.43, "below_conduction_band_eV": 2.08}, {"charges": "+1/0", "above_valence_band_eV": 4.41, "below_conduction_band_eV": 1.1}], "formation_energy_with_fermi_level_at_valence_band_top_eV": {"+2": -6.35, "+1": -2.92, "0": 1.48}, "formation_energy_with_fermi_level_in_mid_gap_eV": -0.85, "growth_for_these_energies": {"favours_the_defect": "most", "chemical_potentials_from_elements_at_0_K_eV": {"O": -5.44}, "in_equilibrium_with": ["the phases into which the crystal would decompose, in its place", "solid SrZrO₃ from the Materials Project", "solid Sr₂Zr₇O₁₆ from the Materials Project", "solid ZrO (structure by analogy)"]}, "opposite_growth": {"chemical_potentials_from_elements_at_0_K_eV": {"O": -1.1}, "in_equilibrium_with": ["the phases into which the crystal would decompose, in its place", "O₂ gas at 1000 K and 1 bar"], "adds_to_formation_energy_eV": 4.34}, "unpaired_electrons": {"+2": 0, "+1": 1, "0": 0}, "capture_of_a_carrier": {"charge_before": 1, "captures": "hole", "zero_phonon_line_eV": 3.43, "relaxation_energy_eV": 1.15, "mean_phonon_energy_meV": 49, "huang_rhys_factor": 23.6, "classical_barrier_to_nonradiative_capture_eV": 1.12, "emission_peak_if_radiative_eV": 2.27, "emission_width_at_300_K_eV": 0.65}}, "ground_state": {"method": "r²SCAN", "program": "our DFT code", "energy_above_hull_meV_per_atom": 62, "magnetic_order": "none"}, "notes_on_the_results": {"notes": ["Charges from +2 to 0 were calculated, in a supercell of 65 atoms whose images lie 10.0 Å apart. There, at one mean-value k-point, away from Γ, VASP relaxed eight defect structures with PBEsol, and then, with r²SCAN, the best at each charge that the defect held. A relaxation stops, often at its first step in the second functional, once it is predicted to gain under 4 meV more in the first or 8 meV in the second, and that gain is counted. One that runs out of steps may have up to 50 meV left. The size correction (after Kumagai and Oba) uses a static permittivity of 9.8 to 19.8 by axis. Of three sites it is on the one that is lowest at a charge of +2, by 0.05 and 0.24 eV in PBEsol. Its other charges were started only there, and on another site its levels may differ.", "Aligned by the mean electrostatic potential, HSE06's valence-band top lies 0.73 eV below r²SCAN's, and its conduction-band bottom 0.35 eV above r²SCAN's, whose gap is 4.42 eV with the supercell's settings. Unless it is said below, a deep level stays put while those edges move, so its depth changes by that edge's shift.", "At a charge of +2, its 2 nearest Zr (at first 2.05 Å away) move about 0.3 Å outwards, and its nearest Sr (at first 2.48 Å away) moves about 0.3 Å outwards. At a charge of +1, with one unpaired electron and 58% of the atoms' spin on two Zr, its 2 nearest Zr (at first 2.05 Å away) move about 0.15 Å outwards, and its nearest Sr (at first 2.48 Å away) moves about 0.05 Å outwards. At a charge of 0, its 2 nearest Zr (at first 2.05 Å away) move about 0.05 Å outwards, and its nearest Sr (at first 2.48 Å away) moves about 0.05 Å inwards.", "These energies put the crystal 62 meV per atom above its competing phases of other formulas, so it is taken as level with them, which narrows the chemical potentials' range or fixes them.", "At a charge of +1 the defect can capture a hole from the valence-band top, which frees 3.43 eV. The atoms then move, by 3.7 amu^½ Å in mass-weighted distance, and give 1.15 eV to phonons, so the emission peaks at 2.27 eV. Of that relaxation, 0.41 eV is the correction for the cell's size, mostly for the ions' polarisation beyond it. The motion and its forces are only those within the cell. By the forces that set off that motion, the phonons' mean energy is 49 meV, and so the Huang–Rhys factor is 24. That makes the band 0.56 eV wide at half its height in the cold, and 0.65 eV at 300 K. The two states' parabolas cross 1.1 eV up, which is the classical barrier to capture without light. Any error in HSE06's gap passes into these energies. Stiff modes rule the phonons' mean energy, so the Huang–Rhys factor is a lower bound. The hole is taken from its band's edge, though by this method it first traps itself in this crystal, by 0.77 eV, which would lower the zero-phonon line by as much. In our tests in GaN, this method's emission peaks were 0.15 to 0.9 eV too low.", "No run was made at a negative charge, since the search stops where PBEsol shows no level of the defect's own for more electrons, so such a state isn't ruled out.", "O₂ is taken as no richer than at 1000 K and 1 bar, and all else is at 0 K. With the Fermi level less than 3.18 eV above the valence-band top its energy is below zero, so it would form until it had pushed the Fermi level back. No growth is in equilibrium with so unstable a crystal. Its own atoms' chemical potentials are on average 0.06 eV higher than those that are used, and one element's may be many times that, which would shift the formation energies, but not the levels.", "HSE06 often makes so wide a gap too narrow, by a few tenths of an eV or, in the widest, by over 2 eV, so levels may lie further from one edge or both than is given, and one just inside the true gap may be missed. The edges' error also passes into the formation energies of charged states, and of those with a shallow or localised carrier."]}, "run_times": {"this_property": ["Our DFT code, r²SCAN single point (13 atoms, 48 k-points): 6 s on 4 vCPUs (AMD EPYC).", "Our DFT code, HSE06 single point with band energies (13 atoms, 30 k-points, bands at 6 k-points): 82 s on 16 vCPUs (AMD EPYC).", "Our DFT code, r²SCAN single point with band energies (13 atoms, 100 k-points, bands at 4 k-points): 10 s on 4 vCPUs (AMD EPYC).", "Our DFT code, r²SCAN DFPT Γ-point phonons, permittivity and Born charges with their ground state (13 atoms, 48 k-points, further k-points of its own for the field's response): 20 s on 16 vCPUs (AMD EPYC).", "pydefect, finite-size charge corrections, 10 runs: 2 to 3 s each on 4 vCPUs, summing to 22 s.", "Its runs, timed or not, include those on the perfect crystal, and any on an element, but not those behind its hull of competing phases."]}}